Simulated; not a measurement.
{"formula": "Ag2HgGeTe4", "space_group": "I-4", "property": "Seebeck coefficient against doping and temperature", "of": {"carriers": "electrons"}, "method": {"name": "Boltzmann equation at a constant relaxation time, on r²SCAN's bands with spin–orbit coupling and without rVV10", "program": "The DFT code and BoltzTraP2 26.3.1", "known_error": "In our tests on six undoped semimetals at 300 K, it had the wrong sign in four, and missed the measured coefficients by 9 to 177 μV/K. In later tests with the DFT code on ScAs and WSi₂, whose bands overlap by over 1 eV, it had the right signs, and missed their small coefficients by up to 7 μV/K. In our tests on 18 doped crystals with gaps under 1 eV in r²SCAN, it missed 76 measured coefficients by 24 μV/K in the median, and nine in ten by under 100."}, "notes": ["BoltzTraP2 interpolated the bands from 232 k-points that symmetry leaves distinct, and misses further points near the edges by about 2 meV.", "The undoped values hang on the gap, and the coefficient above all on the assumption that electrons and holes have the same relaxation time.", "Each mass is that of one parabolic band with as many electrons and the same conductivity or Seebeck coefficient. Those are of the electrons alone, and count the undoped crystal's own among them.", "The values without an axis are for grains of all orientations side by side.", "While one sign of carrier conducts, the coefficient depends on how the relaxation time changes with energy, and not on its length. The second set of values has scattering in proportion to the density of states, which in doped crystals missed measurements by more, nearly always falling short, and sometimes had the wrong sign.", "Doping only moves the Fermi level in the static crystal's bands, which is crude at 10²¹ per cm³. Phonon drag and polarons are left out, and whether the crystal can be so doped or so heated isn't calculated.", "The remaining notes are on the crystal's structure and ground state.", "r²SCAN+rVV10 puts Cu's and Ag's filled d levels too high, so such a compound's gap is typically 0.6 to 1.1 eV too narrow, and can close.", "With spin–orbit coupling a gap in r²SCAN+rVV10 is usually too narrow, so it needn't be nearer the real one than the gap without."], "caution": "Some of these results are doubtful; see the notes after them.", "values": {"net_doping_per_cm3": [1e+18, 1e+19, 1e+20, 1e+21], "seebeck_coefficient_microvolt_per_K": {"300 K": [-85, -72, -64, null], "600 K": [-82, -138, -119, null], "900 K": [-54, -96, -160, null]}, "seebeck_coefficient_with_scattering_by_density_of_states_microvolt_per_K": {"300 K": [-21, 34, 19, null], "600 K": [-25, 11, 75, null], "900 K": [-23, -10, 58, null]}, "seebeck_coefficient_by_axis_microvolt_per_K": {"a": {"300 K": [-87, -75, -68, null], "600 K": [-91, -147, -129, null], "900 K": [-75, -117, -174, null]}, "c": {"300 K": [-81, -67, -53, null], "600 K": [-64, -118, -93, null], "900 K": [-8, -50, -120, null]}}, "conductivity_over_relaxation_time_1e18_per_ohm_m_s": {"300 K": [0.58, 2.2, 9.2, null], "600 K": [1.2, 1.9, 8.0, null], "900 K": [2.4, 2.7, 6.8, null]}, "conductivity_over_relaxation_time_by_axis_1e18_per_ohm_m_s": {"a": {"300 K": [0.56, 2.2, 9.7, null], "600 K": [1.2, 1.9, 8.6, null], "900 K": [2.5, 2.8, 7.5, null]}, "c": {"300 K": [0.61, 2.2, 8.0, null], "600 K": [1.2, 1.8, 6.6, null], "900 K": [2.3, 2.4, 5.3, null]}}, "undoped_seebeck_coefficient_microvolt_per_K": {"300 K": -67, "600 K": -69, "900 K": -48}, "undoped_seebeck_coefficient_with_scattering_by_density_of_states_microvolt_per_K": {"300 K": -42, "600 K": -29, "900 K": -25}, "undoped_seebeck_coefficient_by_axis_microvolt_per_K": {"a": {"300 K": -70, "600 K": -78, "900 K": -69}, "c": {"300 K": -62, "600 K": -51, "900 K": -3}}, "undoped_conductivity_over_relaxation_time_1e18_per_ohm_m_s": {"300 K": 0.41, "600 K": 1.1, "900 K": 2.4}, "undoped_conductivity_over_relaxation_time_by_axis_1e18_per_ohm_m_s": {"a": {"300 K": 0.4, "600 K": 1.1, "900 K": 2.5}, "c": {"300 K": 0.44, "600 K": 1.2, "900 K": 2.3}}, "undoped_carriers_of_each_sign_per_cm3": {"300 K": 7.2e+17, "600 K": 4.3e+18, "900 K": 1.6e+19}, "fermi_level_above_the_conduction_band_bottom_eV": {"300 K": [0.1, 0.23, 0.37, null], "600 K": [0.12, 0.18, 0.34, null], "900 K": [0.12, 0.14, 0.29, null]}, "conductivity_mass_in_electron_masses": {"300 K": [0.062, 0.13, 0.31, null], "600 K": [0.13, 0.17, 0.35, null], "900 K": [0.28, 0.3, 0.43, null]}, "seebeck_mass_in_electron_masses": {"300 K": [0.042, 0.12, 0.47, null], "600 K": [0.11, 0.17, 0.48, null], "900 K": [0.29, 0.32, 0.53, null]}, "highest_power_factor_over_relaxation_time_1e10_W_per_m_K2_s": {"300 K": 3.8, "600 K": 13, "900 K": 24}, "doping_at_that_power_factor_per_cm3": {"300 K": 9e+19, "600 K": 5e+20, "900 K": 6e+20}, "seebeck_coefficient_at_that_power_factor_microvolt_per_K": {"300 K": -68, "600 K": -75, "900 K": -103}, "with_a_coefficient_of_at_least_100_microvolt_per_K": {"highest_power_factor_over_relaxation_time_1e10_W_per_m_K2_s": {"600 K": 12}, "doping_at_that_power_factor_per_cm3": {"600 K": 2e+20}, "seebeck_coefficient_at_that_power_factor_microvolt_per_K": {"600 K": -100}}, "gap_of_these_bands_eV": 0.01}, "structure": {"cell": {"a": 6.38, "c": 12.457}, "sites": [["Ag", "2a", 0, 0, 0], ["Ag", "2c", 0, 0.5, 0.25], ["Hg", "2b", 0, 0, 0.5], ["Ge", "2d", 0, 0.5, 0.75], ["Te", "8g", 0.2333, 0.2568, 0.8696]], "relaxed_in": "r²SCAN+rVV10", "starting_structure": "a calculated one, made by putting other elements into a structure from the Materials Project or the Crystallography Open Database and relaxing it with the learned potential PET-OMat"}, "ground_state": {"method": "r²SCAN+rVV10", "program": "dft", "energy_above_hull_meV_per_atom": 7, "magnetic_order": "none"}, "notes_on_the_results": {"notes": ["The undoped crystal's own electrons and holes change the coefficient by 10 μV/K or more up to 10¹⁸ per cm³ at 300 K, up to 10¹⁹ at 600 K and up to 10²⁰ at 900 K, and the second set's often at heavier doping and lower temperature too. Those values hang on the gap, and on giving electrons and holes the same relaxation time. r²SCAN usually makes a gap too narrow. HSE06 gives these bands a gap of 0.33 eV.", "The bands have next to no gap or overlap, against a gap of 0.12 eV without spin–orbit coupling. A narrow gap or an overlap can change much with the method, and these results with it.", "Within 0.3 eV of their bottom, the conduction bands have minima at Γ (one valley) and at the zone-boundary point k = (0.5, 0.5, 0) (2 valleys, 0.27 eV higher). Here k is in the reciprocal axes of the conventional cell. Valleys with a barrier of under 15 meV between them count as one.", "A null Seebeck coefficient at one doping is where the Fermi level would lie over 0.5 eV beyond the gap, which wasn't calculated.", "The highest power factor is sought among the dopings of 10¹⁷ to 10²¹ per cm³ that give the coefficient the carriers' own sign, and leave the Fermi level within 0.5 eV of the gap. At 600 K it is still rising at one of those limits. At 300 and 600 K its coefficient is under 100 μV/K in size, so the carriers' own conduction of heat would leave a poor thermoelectric."]}, "run_times": {"this_property": ["r²SCAN single point, 2 runs (8 atoms): 9 s (36 k-points) and 10 s (144 k-points) on 4 vCPUs (AMD EPYC).", "r²SCAN single point with band energies, 3 runs (8 atoms, 5×5×5 k-mesh): from 13 s (bands at 3 k-points) to 38 s (bands at 80 k-points) on 4 vCPUs (AMD EPYC), summing to 65 s.", "r²SCAN+SOC single point with band energies, 4 runs (8 atoms, 75 k-points): from 15 s (bands at 15 k-points) to 52 s (bands at 131 k-points) on 16 vCPUs (AMD EPYC), summing to 2.1 min.", "BoltzTraP2, band interpolation and Boltzmann transport (8 atoms, 10 bands, 232 irreducible k-points): 9 s on 4 vCPUs (AMD EPYC).", "BoltzTraP2, band interpolation and search for valleys (8 atoms, 10 bands, 232 irreducible k-points): 7 s on 4 vCPUs (AMD EPYC).", "Together these used 41 vCPU-minutes."]}}